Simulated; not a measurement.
{"formula": "Y2CoPtAl4", "space_group": "Amm2", "property": "plasma frequency and Fermi velocity", "method": {"name": "r²SCAN", "program": "The DFT code and BoltzTraP2 26.3.1", "known_error": "In our tests on 28 metals, its plasma frequencies missed the measured ones by 13% in the median and were mostly too high, most of all in the magnets Fe and FeSn, at 1.7 and 2.6 times the measured."}, "notes": ["BoltzTraP2 interpolated the bands from 228 irreducible k-points. The sums over the Fermi surface are at 300 K, without spin–orbit coupling. The plasma frequency is Drude's, unscreened. All electrons are taken to have one mean free path λ, which isn't calculated. Correlations that make electrons heavier are left out.", "The remaining notes are on the crystal's structure and ground state.", "r²SCAN puts the magnetic metals Cr, Fe and Co too low in energy beside many of their compounds, so one that has been made can seem unstable, most of all where that element is among its competing phases."], "structure": {"cell": {"a": 7.009, "b": 4.1, "c": 10.301}, "sites": [["Y", "2a", 0, 0, 0], ["Y", "2b", 0.5, 0, 0.1218], ["Co", "2a", 0, 0, 0.2716], ["Pt", "2b", 0.5, 0, 0.8422], ["Al", "4c", 0.1858, 0, 0.7176], ["Al", "4c", 0.2942, 0, 0.3973]], "relaxed_in": "r²SCAN", "starting_structure": "a calculated one from the Open Quantum Materials Database"}, "values": {"plasma_frequency_eV": 3.67, "rms_fermi_velocity_1e5_m_per_s": 4.0, "resistivity_times_mean_free_path_1e-16_ohm_m2": 16.0, "lowest_plasma_frequency_eV": 2.86, "highest_plasma_frequency_eV": 4.51, "resistivity_times_mean_free_path_along_best_axis_1e-16_ohm_m2": 11.2, "resistivity_times_mean_free_path_along_worst_axis_1e-16_ohm_m2": 24.5}, "ground_state": {"method": "r²SCAN", "program": "dft", "energy_above_hull_meV_per_atom": 45, "magnetic_order": "none"}, "notes_on_the_results": {"notes": ["The plasma frequency is 4.51 eV along b, 3.43 along c and 2.86 along a, with a root mean square of 3.67. On their own k-mesh, these sums have 0.59 states per eV and atom at the Fermi level.", "The resistivity times λ is 11.2 × 10⁻¹⁶ Ω m² along b, 17.6 along c and 24.5 along a, with a harmonic mean of 16.0."]}, "run_times": {"this_property": ["r²SCAN single point with band energies (8 atoms, 288 k-points, bands at 102 k-points): 21 s on 4 vCPUs (AMD EPYC).", "r²SCAN single point with band energies, 2 runs (8 atoms, 288 k-points): 6 s (bands at 228 k-points) and 12 s (bands at 320 k-points) on 16 vCPUs (AMD EPYC).", "BoltzTraP2, band interpolation and Boltzmann transport, 2 runs (8 atoms, 5 bands): 4 s (102 irreducible k-points) and 5 s (228 irreducible k-points) on 4 vCPUs (AMD EPYC).", "Together these used 6.8 vCPU-minutes."]}}